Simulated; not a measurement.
{"material": "amorphous Zr₅₁Mo₄₉", "nominal_atomic_percent": {"Mo": 49.0, "Zr": 51.0}, "how_its_cells_were_made": "The learned potential PET-MAD-S 1.6 cooled 6 melts of about 100 atoms (starting temperature 1800 to 2100 K) at 14 to 17 K/ps, with its pressure corrected to DFT's, to 45% of their starting temperature, and then to 300 K in a few ps. VASP, in r²SCAN at one k-point, without spin, then relaxed each glass's atoms and volume at 0 K. So fast a quench leaves more disorder than a real glass has, and the composition may really crystallise or unmix.", "cells": 6, "density": {"method": "The volume that VASP's r²SCAN gave after the learned potential's quench.", "known_error": "Against 31 measured amorphous metals it was 3% high on average, and its root-mean-square error in a change was 9%.", "g_per_cm3": 7.95}, "resistivity": {"method": "Calculated by the Kubo–Greenwood formula, in r²SCAN without spin, by our plane-wave PAW DFT code, at 500 eV on a shifted 3×3×3 mesh. The formula's delta function is broadened to a half-width of 0.1 eV at 1/e of its height. The cells' conductivities are averaged over the axes and then over the cells. The structure is VASP's relaxed one, with no thermal motion, so the temperature enters only by the Fermi function. Spin–orbit coupling, localisation beyond the cell, and a real sample's impurities, voids and surfaces are left out.", "known_error": "It narrowly missed our bar on 93 measured amorphous metals with under 40% of Mn, Fe and Co. It was about 10% low on average, and the root-mean-square error of the logarithm was 26% (32% among films), against 53% for one constant. By a split made afterwards, the 71 that are based on transition metals give 21% against 28%, with 83% of clearly different pairs in the right order, where our bar is 85%. All ten that measure over 300 µΩ cm came out at 0.4 to 0.7 of that. Only one of the 93 held nitrogen, and none was a boride or phosphide of an early transition metal.", "numerical_tests": "In tests on other cells, a 4×4×4 mesh moved seven resistivities by −2 to +7%. In PBEsol, 200 atoms moved three glasses' by about 1%, and raised a better conductor's by 19%. Our own sum on VASP's matrix elements agreed within 3% in three cells, in r²SCAN and PBEsol.", "cautions": ["Some of these results are doubtful; see the notes after them."], "at_300_k_microohm_cm": 130.0, "its_standard_error_over_the_cells": 2.0, "by_cell_microohm_cm": {"1": 129.0, "2": 128.0, "3": 141.0, "4": 127.0, "5": 126.0, "6": 129.0}, "at_other_broadenings_microohm_cm": {"0.05 eV": 131.0, "0.2 eV": 128.0, "0.4 eV": 124.0}, "notes_on_the_results": {"cautions": ["In cells 2, 3 and 4, the program found no broadening at which the conductivity is level at 300 K.", "Among the checked alloys that were calculated at 100 to 200 µΩ cm, one constant did as well as this method (22%), so a small difference from another such alloy may not be real."]}}, "thermal_conductivity": {"method": "The electrons' part is from the same Kubo–Greenwood sums, in r²SCAN without spin, by our plane-wave PAW DFT code. The vibrations' part is by the harmonic theory of Allen and Feldman, in r²SCAN without spin, by our plane-wave PAW DFT code. That relaxed the atoms of cells 1 and 2 again, and found the force constants by perturbation theory, at 500 eV and Γ with the levels smeared by 0.2 eV. They were interpolated to 4×4×4 wavevectors, and the theory's delta function was given a standard deviation of 0.48 meV. The structure is frozen at every temperature. Anharmonicity and the long free paths of sound waves are left out.", "known_error": "It failed our check on 17 totals from laboratories, with a root-mean-square error of the logarithm of 44%, against 42% for a guess from one resistivity for all. Without one paper's three Fe–Sn films, whose values are indirect, those are 27 and 39%. By a split made afterwards, the seven non-magnetic ones, all bulk glasses of Zr or Pd, give 9 and 15%, but are too few to judge by. The electrons' part has the resistivity's error. In five non-magnetic glasses the vibrations' part was 0.4 to 0.8 of what the measured total leaves after the Wiedemann–Franz law. Only room temperature was compared.", "total_at_300_k_w_per_m_k": 6.29, "electrons_part_at_300_k_w_per_m_k": 5.61, "their_lorenz_number_v2_per_k2": 2.43e-08, "vibrations_part_at_300_k_w_per_m_k": 0.68, "total_by_temperature_w_per_m_k": {"100 K": 2.43, "150 K": 3.44, "200 K": 4.4, "250 K": 5.34, "300 K": 6.29, "400 K": 8.18, "500 K": 10.1, "600 K": 12.0}}, "thermopower": {"method": "The same Kubo–Greenwood sums, in r²SCAN without spin, by our plane-wave PAW DFT code.", "known_error": "It isn't converged in the mesh or the broadening, and halving or doubling that flipped its sign in about a third of 270 alloys. In three papers' nine glasses, eight of them based on Ca or Ga, its sign was right, and its root-mean-square error was 4 µV/K, against 6 for guessing zero. It didn't follow their changes with composition.", "at_300_k_microvolt_per_k": 3.2, "its_standard_error_over_the_cells": 0.8, "at_other_broadenings_microvolt_per_k": {"0.05 eV": 3.9, "0.2 eV": 2.6}}, "density_of_states": {"method": "Our sums over the same levels, in r²SCAN without spin, by our plane-wave PAW DFT code, each broadened by exp(−x²/s²) with s = 0.15 eV, and counting both spins.", "known_error": "It wasn't checked against measurements. A measured Sommerfeld coefficient is larger than the bare one, by the electrons' coupling to vibrations and spins.", "at_the_fermi_level_per_ev_and_atom": 0.95, "bare_sommerfeld_coefficient_mj_per_k2_and_mole_of_atoms": 2.2, "by_depth_below_the_fermi_level_per_ev_and_atom": {"0.5 eV": 1.12, "1 eV": 1.26, "1.5 eV": 1.36, "2 eV": 1.3, "2.5 eV": 1.08, "3 eV": 1.09, "3.5 eV": 1.21, "4 eV": 0.67, "4.5 eV": 0.18, "5 eV": 0.12, "5.5 eV": 0.06, "6 eV": 0.03, "6.5 eV": 0.0, "7 eV": 0.0, "7.5 eV": 0.0, "8 eV": 0.0}}, "thermodynamics": {"method": "Our harmonic sums over the modes of cells 1 and 2, in r²SCAN without spin, by our plane-wave PAW DFT code, at constant volume and with no part for electrons or spins.", "known_error": "They weren't checked against measurements. They leave out anharmonicity, expansion, the glass transition and the configurational entropy.", "heat_capacity_j_per_g_k": {"100 K": 0.186, "150 K": 0.225, "200 K": 0.242, "250 K": 0.25, "300 K": 0.255, "400 K": 0.26, "500 K": 0.262, "600 K": 0.264}, "vibrational_entropy_at_300_k_j_per_k_and_mole_of_atoms": 37.1, "zero_point_energy_mev_per_atom": 26.8}, "run_times": ["r²SCAN ground state and Kubo–Greenwood sums in our DFT code, 6 runs (100 atoms): 367 to 399 s each on 16 vCPUs (AMD EPYC).", "r²SCAN relaxation, perturbation theory and Allen–Feldman sums in our DFT code, 2 runs (100 atoms): 3,497 to 3,589 s each on 16 vCPUs (AMD EPYC)."]}